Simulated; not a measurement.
{"formula": "Co3Rh4O12", "space_group": "Im-3", "property": "magnetic ground state among collinear orders", "method": {"name": "r²SCAN+U (U = 2.3 eV on Co)", "program": "dft", "known_error": "On oxides and halides with a U in our tests, it told rightly whether a magnet has a net moment or is an antiferromagnet in 158 of 184, missed measured ordered moments by 0.3 μB on average, and gave an order to 10 of 11 that really have none. Its competing phases and elements may have used any of our builds. Put on one zero, their energies agreed within 0.13 meV per atom in nine of ten, but about one magnetic run in fifty ended in another state."}, "notes": ["The moments are spins alone, and a site's is that within a sphere whose radius is about 0.4 of its atom's shortest bond. That holds only a third to three quarters of a 4d or 5d ion's spin."], "caution": "Some of these results are doubtful; see the notes after them.", "values": {"magnetic_order": "ferrimagnetic", "kind_of_order_is_decided_in_this_method": true, "net_moment_μB_per_formula_unit": 1.0, "magnetisation_T": 0.059, "site_moments_μB": {"Co": [1.69, -1.78], "Rh": 0.37, "O": 0.1}, "spin_polarisation_at_fermi_level_percent": -95, "whole_band_gap_of_the_insulating_spin_eV": 0.67, "list_of_orders": [{"order": "the ground state's order (spins opposed in 2/3 of the Co–Co pairs at 3.67 Å and 2/3 at 5.19 Å)", "energy_meV_per_magnetic_atom": -35}, {"order": "parallel spins on Co with Rh opposed", "energy_meV_per_magnetic_atom": -27}, {"order": "spins opposed in all of the Co–Co pairs at 3.67 Å and none at 5.19 Å", "energy_meV_per_magnetic_atom": -11.9}, {"order": "spins opposed in 1/3 of the Co–Co pairs at 3.67 Å and half at 5.19 Å (0.3 μB on Rh)", "energy_meV_per_magnetic_atom": -1.6}, {"order": "parallel spins", "energy_meV_per_magnetic_atom": 0}]}, "structure": {"cell": {"a": 7.34}, "sites": [["Co", "6b", 0, 0.5, 0.5], ["Rh", "8c", 0.25, 0.25, 0.25], ["O", "24g", 0, 0.1766, 0.3216]], "relaxed_in": "r²SCAN+U (U = 2.3 eV on Co)", "starting_structure": "a calculated one from the Alexandria database"}, "ground_state": {"method": "r²SCAN+U", "program": "dft", "energy_above_hull_meV_per_atom": 123}, "notes_on_the_results": {"notes": ["By their coarse meshes of k-points, the list's energies can be several meV off.", "The polarisation is averaged over about 0.1 eV, and is negative since it favours the minority spin.", "Spins are opposed in 2/3 of the Co–Co pairs at 3.67 Å and in 2/3 at 5.19 Å.", "This is the lowest state found from 21 collinear starts. The list's distances and energies, per Co, are from rougher runs with fewer k-points, on the structure relaxed from parallel spins. With the two compared states relaxed and with the full k-points, this state lies 7.6 meV per Co below the state whose large Co spins are parallel. The list leaves out further states, from −23 up.", "By our own fit to the orders' energies, the Co–Co pairs at 3.67 Å favour opposed spins, yet this order has 1/3 of them parallel. So a non-collinear order, which this search leaves out, may be lower.", "In its magnetic order, a distortion strains the crystal by up to 0.3%, which is averaged out in the structure that is given.", "The electrons with a U may settle in several states, and this is the lowest that a search found in this cell.", "It is a half-metal, with its gap in the majority spin.", "The crystal comes out as a metal with its U, which suits insulators: a U favours moments, and an order of charges or orbitals that would open a gap can be missed.", "The ground state leaves out spin–orbit coupling, which is strong on Rh, and can change or remove the moments, and with them the order and any gap."]}}